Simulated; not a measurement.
{"formula": "KNbO3", "space_group": "Amm2", "property": "phonon spectrum", "method": {"name": "harmonic phonons by finite displacements in r²SCAN", "program": "Our DFT code for the forces and phonopy 4.13 for the interpolation, with our own scripts for the force constants and sums", "known_error": "In our tests of r²SCAN, 11 of 136 crystals with a measured structure had an imaginary mode, and in 7 crystals whose lowest mode was at 20i to 73i cm⁻¹, VASP's lay within 9 cm⁻¹ of it."}, "notes": ["The force constants are from frozen waves at 8 distinct wavevectors, on a superlattice that is at least 11 Å across.", "The LO–TO splitting is from Born charges and ε∞ found by perturbation theory in our DFT code with r²SCAN.", "The optical frequencies at Γ are without the shift of the longitudinal modes.", "The zone's boundary is listed only where a wave doubles the cell.", "The dispersion's lines are in the reciprocal axes of the conventional cell, and run from Γ up to the wave that doubles the primitive cell. A point with * is interpolated, which is least sure for the lowest branches, and can make a real mode imaginary. At ζ = 0 the longitudinal modes have their shift for that direction. A mode with * that lies below the lowest calculated one may be the interpolation's own error.", "A negative frequency is an imaginary one.", "Wavevectors q are in the reciprocal axes of the conventional cell.", "The remaining notes are on the crystal's structure and ground state.", "The gap in r²SCAN is typically 20 to 30% too narrow, by our tests."], "caution": "Some of these results are doubtful; see the notes after them.", "values": {"has_imaginary_modes": true, "most_imaginary_frequency_cm-1": -39, "most_imaginary_at": "Γ", "highest_frequency_cm-1": 907, "optical_frequencies_at_gamma_cm-1": [-39, 184, 188, 188, 256, 271, 277, 291, 294, 497, 535, 603], "highest_longitudinal_frequency_at_gamma_cm-1": 826, "frequencies_at_zone_boundary_cm-1": {"q = (0, 0, 1)": [40, 131, 155, 162, 168, 236, 263, 323, 326, 333, 396, 411, 431, 671, 878], "q = (0, 1/2, 1/2)": [40, 122, 160, 161, 184, 184, 226, 268, 293, 326, 328, 443, 464, 557, 844], "q = (1/2, 0, 0)": [123, 124, 161, 163, 185, 245, 273, 286, 296, 326, 336, 469, 513, 577, 813], "q = (1/2, 1/2, 1/2)": [139, 147, 156, 161, 168, 243, 266, 318, 331, 354, 410, 438, 533, 605, 871], "q = (1/2, 0, 1)": [143, 146, 148, 176, 178, 180, 250, 283, 361, 413, 419, 425, 559, 653, 902]}, "dispersion_cm-1": {"(ζ, 0, 0)": {"ζ = 0": [0, 0, 0, 182, 184, 187, 256, 271, 277, 291, 294, 412, 535, 603, 800], "ζ = 1/8*": [67, 70, 89, 184, 187, 190, 264, 275, 281, 295, 299, 417, 539, 606, 811], "ζ = 1/4*": [109, 112, 150, 180, 182, 210, 271, 283, 296, 297, 315, 433, 539, 605, 825], "ζ = 3/8*": [124, 125, 168, 169, 178, 235, 273, 285, 296, 317, 330, 456, 524, 589, 821], "ζ = 1/2": [123, 124, 161, 163, 185, 245, 273, 286, 296, 326, 336, 469, 513, 577, 813]}, "(0, ζ, 0)": {"ζ = 0": [-39, 0, 0, 0, 186, 187, 188, 260, 277, 291, 294, 405, 497, 603, 826], "ζ = 1/4*": [-27, 41, 66, 92, 178, 186, 194, 268, 286, 292, 300, 406, 488, 606, 830], "ζ = 1/2*": [-23, 102, 132, 160, 172, 207, 208, 252, 304, 309, 333, 411, 465, 624, 844], "ζ = 3/4*": [28, 137, 146, 163, 191, 213, 253, 281, 322, 326, 376, 423, 433, 655, 866], "ζ = 1": [40, 131, 155, 162, 168, 236, 263, 323, 326, 333, 396, 411, 431, 671, 878]}, "(0, 0, ζ)": {"ζ = 0": [-39, 0, 0, 0, 184, 188, 190, 256, 271, 277, 293, 428, 497, 535, 822], "ζ = 1/4*": [-40, 25, 95, 101, 184, 185, 188, 255, 284, 286, 307, 432, 492, 552, 830], "ζ = 1/2*": [50, 63, 157, 170, 191, 193, 213, 234, 304, 307, 338, 439, 473, 598, 849], "ζ = 3/4*": [48, 120, 160, 162, 187, 225, 246, 282, 320, 324, 372, 439, 440, 649, 869], "ζ = 1": [40, 131, 155, 162, 168, 236, 263, 323, 326, 333, 396, 411, 431, 671, 878]}}, "density_of_states": {"bin_width_cm-1": 50, "percent_of_modes": [1, 2, 9, 22, 12, 10, 10, 6, 8, 2, 3, 5, 3, 1, 0, 0, 2, 4, 0], "percent_imaginary": 0.1}, "mean_frequency_cm-1": null, "zero_point_energy_meV_per_atom": null, "vibrational_entropy_J_per_K_mol_atoms": null, "isochoric_heat_capacity_J_per_K_mol_atoms": null}, "measured": ["The measured highest Raman-active phonon that isn't an LO mode is about 602 cm⁻¹, at room temperature, by Raman scattering, on a polycrystal (Zhang et al., Nanomaterials, 2021).", "A measured frequency includes anharmonicity, which a harmonic one leaves out, and a mode that the measurement doesn't see can lie higher.", "Measured: highest zone-centre phonon 601 cm⁻¹ (orthorhombic perovskite, ceramic, Raman).", "Measured: highest zone-centre phonon 602 cm⁻¹ (orthorhombic perovskite, ceramic, 300 K, Raman scattering).", "Measured: highest zone-centre phonon 600 cm⁻¹ (orthorhombic perovskite, ceramic, 300 K, Raman)."], "structure": {"cell": {"a": 3.966, "b": 5.716, "c": 5.742}, "sites": [["K", "2a", 0, 0, 0], ["Nb", "2b", 0.5, 0, 0.4854], ["O", "2a", 0, 0, 0.5226], ["O", "4e", 0.5, 0.2463, 0.2703]], "relaxed_in": "r²SCAN", "starting_structure": "a measured one from the Crystallography Open Database"}, "ground_state": {"method": "r²SCAN", "program": "our DFT code", "energy_above_hull_meV_per_atom": 0, "magnetic_order": "none"}, "notes_on_the_results": {"notes": ["There are imaginary modes at 1 of the 8 wavevectors that were calculated. The lowest calculated mode is 39i cm⁻¹ at Γ. It has 60% of its kinetic energy on O and 39% on Nb, and moves the atoms mostly along a. O moves furthest. So the crystal would distort at 0 K, unless zero-point motion prevents it. Heat can make such a structure stable, which harmonic phonons can't show.", "The sums over the modes don't count as values, since they need every mode to be real. With every imaginary mode taken as a real one of the same size, the sums over the zone give a mean frequency of 329 cm⁻¹, a zero-point energy of 61.1 meV per atom, and at 298 K an entropy of 20.7 and a heat capacity of 19.9 J/(K·mol of atoms). The lowest gap in the spectrum runs from 676 to 800 cm⁻¹."]}, "run_times": {"this_property": ["Our DFT code, r²SCAN single point, 44 runs: from 13 s (5 atoms, 432 k-points) to 38 s (10 atoms, 216 k-points) on 4 vCPUs (AMD EPYC), summing to 20 min.", "Our DFT code, r²SCAN single point, 17 runs (20 atoms, 108 k-points): 14 to 20 s each on 16 vCPUs (AMD EPYC), summing to 4.7 min.", "Our DFT code, r²SCAN DFPT permittivity and Born charges with their ground state (5 atoms, 128 k-points, further k-points of its own for the field's response): 31 s on 4 vCPUs (AMD EPYC).", "phonopy, phonon spectrum and thermal properties from given force constants (5 atoms): 2 s on 4 vCPUs (AMD EPYC).", "phonopy, phonon density of states from given force constants (5 atoms): 1 s on 4 vCPUs (AMD EPYC).", "phonopy, phonon dispersion from given force constants (5 atoms): 2 s on 4 vCPUs (AMD EPYC).", "Together these used 2.6 vCPU-hours."]}}